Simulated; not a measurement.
{"material": "amorphous Al₄₈Si₃₆P₁₆ oxide", "family": "silicate glasses and oxynitrides", "design": {"base": "Al", "second": "P", "second_percent": 16, "third": "Si", "third_percent": 36, "fourth": null, "fourth_percent": 0, "nitrogen": 0}, "nominal_atomic_percent": {"Al": 16.9, "O": 64.79, "P": 5.63, "Si": 12.68}, "method": "One cell of this glass, which learned potentials quenched from the melt and DFT then relaxed. One cell's values scatter about the glass's. Springs kept the hot anions from pairing. So fast a quench leaves more disorder than a real glass has, and the composition may really crystallise or unmix. VASP then calculated the cells in r²SCAN+rVV10 at one k-point, without spin. A cell counts as relaxed if no force is over 0.15 eV/Å. A learned potential proposes how the ions follow a strain or a field, and directions in which it slides are pinned. That can leave one cell's modulus a fifth too high. The moduli are Voigt's averages, an upper bound. Neighbours are counted within 1.32 times the cation's usual distance to its three nearest anions, and their means are over the cations. The mean bond length averages each kind of bond's median. The formation energy is from the elements' crystals and molecules, whose runs had their own cutoff and k-meshes, with no correction. The electrons' responses are plain r²SCAN's. The spectrum is of independent electrons on a finer mesh, with the empty bands raised by HSE06's shift. Tauc's line is fitted where α is 30,000 to 200,000 per cm, and no gap is given where it ends well below the cells' lowest transitions. The index is at 633 nm, from ε∞ in a finite field, with that spectrum's dispersion.", "check_against_measurements": {"summary": "Against measurements on dense films and bulk glasses of oxides and oxynitrides, this method's mean error, and its root-mean-square error in a change, were: density 1% low and 5% (45 cases); Young's modulus 18% low and 21% (29 cases); index 1% high and 3% (34 cases); dielectric constant κ 3% low and 37% (76 cases); Tauc gap 13% low and 23% (31 cases, and 1 with no value). Over amorphous materials of all sorts, they were 1% high and 2% for 50 bond lengths, and 1% high and 13% for 53 coordination numbers. No formation energy or thermal conductivity was compared.", "properties": {"density": {"bar": "met", "least_change_taken_as_resolved": "12%"}, "Young's modulus": {"bar": "missed, with an error in a change of 21% (23% among films), against a bar of 11% and 64% for predicting no change", "least_change_taken_as_resolved": "26%"}, "refractive index": {"bar": "missed, with an error in a change of 4.1% among films, against a bar of 3.5% and 19% for predicting no change", "least_change_taken_as_resolved": "7%"}, "dielectric constant κ": {"bar": "missed, with an error in a change of 37% (45% among films), against a bar of 15% and 90% for predicting no change", "least_change_taken_as_resolved": "57%"}, "Tauc gap": {"bar": "missed, with an error in a change of 23%, against a bar of 9% and 39% for predicting no change", "least_change_taken_as_resolved": "26%"}, "mean bond length": {"bar": "missed, with an error in a change of 2.7% among films, against a bar of 2% and 22% for predicting no change", "least_change_taken_as_resolved": "4%"}, "mean coordination number": {"bar": "missed, with an error in a change of 13% (15% among films), against a bar of 10% and 69% for predicting no change", "least_change_taken_as_resolved": "17%"}}}, "doubts": [], "atoms_in_the_cell": {"Al": 17, "O": 64, "P": 5, "Si": 13}, "density_g_per_cm3": 2.349, "youngs_modulus_gpa": 70.828, "mean_coordination": 4.0, "mean_bond_length_angstrom": 1.671, "formation_energy_ev_per_atom": -2.976, "static_dielectric_constant": 4.39, "refractive_index": 1.493, "tauc_gap_ev": 6.666, "bulk_modulus_gpa": 51.611, "shear_modulus_gpa": 27.857, "electronic_dielectric_constant": 2.205, "hse06_gap_between_levels_at_gamma_ev": 5.771, "failures": [], "structure_from_the_learned_potential": {"cubic_cell_side_angstrom": 11.23, "positions_angstrom": {"Al": [[6.5, 6.374, 1.829], [3.972, 7.726, 7.938], [0.452, 2.062, 5.925], [10.766, 2.486, 1.063], [7.853, 8.698, 3.987], [7.438, 3.739, 9.405], [10.512, 7.836, 5.759], [9.79, 1.745, 7.787], [2.771, 4.134, 5.848], [6.972, 2.421, 7.14], [1.427, 0.21, 8.234], [3.984, 8.503, 3.805], [2.287, 4.824, 9.82], [3.339, 1.632, 2.158], [1.458, 6.652, 3.288], [1.468, 9.153, 3.894], [8.12, 6.147, 4.582]], "O": [[7.057, 2.935, 2.311], [1.604, 3.093, 5.297], [9.027, 2.343, 3.908], [4.315, 9.135, 7.037], [5.148, 9.219, 2.819], [4.461, 0.394, 1.913], [2.17, 1.072, 3.33], [2.511, 1.864, 0.659], [0.545, 7.791, 4.514], [7.335, 7.049, 3.226], [9.35, 0.051, 7.913], [7.481, 3.305, 5.788], [6.087, 3.713, 8.174], [0.278, 6.355, 2.124], [0.266, 10.163, 8.631], [0.347, 1.518, 7.637], [1.709, 5.686, 11.172], [6.754, 0.92, 4.02], [2.896, 9.557, 4.859], [1.983, 3.118, 9.818], [8.953, 10.082, 0.094], [6.829, 9.006, 9.997], [3.742, 3.583, 7.152], [2.507, 11.132, 6.938], [10.009, 2.74, 6.244], [7.047, 9.775, 5.091], [3.944, 3.205, 2.784], [6.693, 10.463, 1.197], [11.168, 6.732, 6.96], [8.681, 7.497, 11.025], [0.184, 0.759, 4.799], [4.332, 4.666, 4.815], [0.215, 1.694, 10.848], [2.502, 8.041, 2.955], [4.757, 11.158, 5.411], [5.908, 7.267, 0.533], [8.944, 7.642, 5.026], [2.189, 0.661, 9.721], [2.028, 5.74, 5.976], [1.361, 5.21, 8.33], [8.202, 5.254, 9.632], [9.279, 9.006, 8.924], [0.508, 3.849, 1.404], [8.535, 0.75, 1.993], [4.002, 4.956, 9.456], [8.316, 2.542, 8.392], [2.667, 5.334, 3.169], [8.665, 9.454, 2.69], [11.099, 1.366, 2.359], [2.234, 7.475, 7.742], [6.785, 0.79, 6.684], [7.792, 5.254, 1.038], [4.576, 9.507, 0.213], [6.761, 3.223, 10.897], [10.316, 5.515, 11.179], [9.264, 4.866, 4.652], [0.625, 10.357, 3.043], [4.594, 7.734, 9.496], [4.565, 7.271, 4.836], [10.274, 9.339, 6.635], [6.725, 5.824, 5.544], [4.717, 6.014, 7.171], [5.164, 5.391, 2.536], [9.171, 3.026, 0.677]], "P": [[1.732, 1.836, 10.589], [0.709, 0.635, 3.359], [1.368, 6.299, 7.272], [10.115, 9.959, 8.021], [4.016, 4.649, 3.185]], "Si": [[8.252, 10.46, 1.527], [6.382, 11.224, 5.326], [5.147, 10.243, 1.553], [7.686, 3.502, 0.935], [4.628, 4.511, 8.086], [0.433, 5.354, 0.872], [7.803, 1.686, 3.083], [8.93, 3.377, 5.138], [8.396, 8.929, 10.33], [5.453, 8.363, 10.674], [8.8, 5.903, 10.963], [5.182, 6.025, 5.55], [3.628, 10.294, 6.177]]}}, "structure_relaxed_by_dft": {"cubic_cell_side_angstrom": 11.229, "positions_angstrom": {"Al": [[6.492, 6.374, 1.829], [3.985, 7.723, 7.923], [0.449, 2.072, 5.923], [10.763, 2.483, 1.084], [7.865, 8.699, 3.98], [7.446, 3.74, 9.395], [10.507, 7.829, 5.767], [9.781, 1.748, 7.775], [2.775, 4.123, 5.848], [6.961, 2.418, 7.138], [1.424, 0.217, 8.235], [3.971, 8.494, 3.806], [2.29, 4.831, 9.834], [3.341, 1.633, 2.155], [1.456, 6.639, 3.297], [1.46, 9.136, 3.904], [8.117, 6.151, 4.579]], "O": [[7.055, 2.95, 2.314], [1.612, 3.084, 5.281], [9.022, 2.338, 3.906], [4.33, 9.136, 7.026], [5.121, 9.221, 2.815], [4.484, 0.409, 1.904], [2.163, 1.06, 3.31], [2.537, 1.877, 0.648], [0.542, 7.774, 4.526], [7.329, 7.056, 3.224], [9.352, 0.054, 7.896], [7.47, 3.305, 5.784], [6.093, 3.716, 8.172], [0.264, 6.349, 2.142], [0.26, 10.173, 8.627], [0.341, 1.521, 7.632], [1.715, 5.682, 11.196], [6.744, 0.922, 4.01], [2.888, 9.55, 4.862], [1.953, 3.133, 9.827], [8.958, 10.089, 0.085], [6.831, 9.003, 9.989], [3.748, 3.576, 7.149], [2.506, 11.126, 6.945], [10.004, 2.739, 6.237], [7.036, 9.769, 5.07], [3.945, 3.202, 2.79], [6.702, 10.422, 1.208], [11.174, 6.732, 6.967], [8.692, 7.503, 11.022], [0.187, 0.766, 4.804], [4.332, 4.663, 4.815], [0.227, 1.686, 10.879], [2.491, 8.032, 2.959], [4.745, 11.163, 5.396], [5.908, 7.273, 0.533], [8.941, 7.643, 5.027], [2.188, 0.684, 9.716], [2.02, 5.719, 5.984], [1.372, 5.237, 8.351], [8.207, 5.256, 9.631], [9.277, 9.017, 8.916], [0.506, 3.845, 1.429], [8.518, 0.757, 1.976], [4.004, 4.943, 9.465], [8.316, 2.543, 8.383], [2.678, 5.333, 3.167], [8.694, 9.461, 2.694], [11.085, 1.351, 2.37], [2.249, 7.48, 7.711], [6.78, 0.788, 6.673], [7.788, 5.261, 1.035], [4.578, 9.517, 0.2], [6.769, 3.223, 10.889], [10.32, 5.508, 11.184], [9.258, 4.866, 4.642], [0.617, 10.348, 3.064], [4.596, 7.727, 9.487], [4.549, 7.26, 4.834], [10.275, 9.334, 6.637], [6.725, 5.824, 5.543], [4.714, 6.009, 7.175], [5.165, 5.382, 2.537], [9.175, 3.032, 0.691]], "P": [[1.735, 1.848, 10.596], [0.704, 0.627, 3.365], [1.375, 6.302, 7.275], [10.113, 9.962, 8.014], [4.021, 4.643, 3.186]], "Si": [[8.264, 10.457, 1.524], [6.375, 11.222, 5.314], [5.147, 10.243, 1.55], [7.687, 3.512, 0.934], [4.631, 4.502, 8.092], [0.431, 5.35, 0.888], [7.795, 1.689, 3.077], [8.92, 3.377, 5.134], [8.4, 8.931, 10.323], [5.453, 8.364, 10.665], [8.806, 5.908, 10.964], [5.18, 6.021, 5.552], [3.627, 10.294, 6.172]]}}, "run_times": ["melt and quench on the learned potential PET-MAD-S 1.6 (with VASP's single points, to correct its pressure), 6 runs (97 to 99 atoms): 7,129 to 7,896 s each on 4 vCPUs (AMD EPYC).", "r²SCAN+rVV10 relaxation in VASP, 6 runs (97 to 99 atoms): 225 to 375 s each on 16 vCPUs (AMD EPYC, Intel Xeon).", "r²SCAN response to a field in VASP, 4 runs (97 to 99 atoms): 854 to 1,425 s each on 16 vCPUs (AMD EPYC, Intel Xeon).", "r²SCAN response to a field in VASP (again, by damped steps, as the Born charges had missed their sum rule), with no result: 2,753 s on 16 vCPUs (AMD EPYC).", "r²SCAN+rVV10 force constants in VASP, 4 runs (97 to 99 atoms): 563 to 688 s each on 16 vCPUs (AMD EPYC).", "r²SCAN+rVV10 elastic constants in VASP, 6 runs (97 to 99 atoms): 648 to 1,205 s each on 16 vCPUs (AMD EPYC, Intel Xeon).", "HSE06 levels in VASP, 4 runs (97 to 99 atoms): 104 to 524 s each on 16 vCPUs (AMD EPYC).", "r²SCAN optical spectrum in VASP, 4 runs (97 to 99 atoms): 516 to 707 s each on 16 vCPUs (AMD EPYC).", "r²SCAN response to a field in VASP (again, by damped steps, as the Born charges had missed their sum rule) (97 atoms): 1,667 s on 16 vCPUs (AMD EPYC)."]}